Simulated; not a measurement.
{"formula": "Mn2ScTaO6", "space_group": "P2_1/c", "property": "band gap and magnetic moments under pressure", "method": {"name": "r²SCAN+U (U = 1.7 eV on Mn), from cells of slightly less and more volume with the shape and atoms relaxed, at 0 K", "program": "dft", "known_error": "In our tests of r²SCAN on nine mostly stiff crystals without moments, the gap's dE/d ln V was on average 1.0 eV from the measured one and its dE/dP 7 meV per GPa, though a soft crystal's error per GPa can be many times that, and those tests say nothing of a magnet's slopes."}, "notes": ["The slopes leave out spin–orbit coupling, which can change them.", "The remaining notes are on the crystal's structure and ground state.", "In our tests on oxides of divalent Mn or Ni, the gap in r²SCAN with a U was mostly too narrow, by up to 1.8 eV.", "r²SCAN+U can choose the wrong magnetic order, or give one to a crystal that really has none."], "caution": "Some of these results are doubtful; see the notes after them.", "structure": {"cell": {"a": 5.305, "b": 5.488, "c": 9.391, "beta": 124.33}, "sites": [["Mn", "4e", 0.2554, 0.0458, 0.7479], ["Sc", "2a", 0, 0, 0], ["Ta", "2d", 0.5, 0, 0.5], ["O", "4e", 0.1371, 0.0607, 0.2582], ["O", "4e", 0.2489, 0.6792, 0.0603], ["O", "4e", 0.3965, 0.1937, 0.069]], "relaxed_in": "r²SCAN+U (U = 1.7 eV on Mn)", "starting_structure": "a calculated one from the Alexandria database"}, "values": {"gap_slope_with_pressure_meV_per_GPa": -10.0, "gap_slope_with_log_volume_eV": 1.81, "least_direct_gap_slope_with_log_volume_eV": null, "log_moment_slope_with_log_volume": 0.1, "hydrostatic_bulk_modulus_GPa": 180}, "ground_state": {"method": "r²SCAN+U", "program": "dft", "energy_above_hull_meV_per_atom": 25, "band_gap_eV": 3.26, "band_gap_with_spin_orbit_eV": 3.18, "magnetic_order": "antiferromagnetic"}, "notes_on_the_results": {"notes": ["With 2% less and more volume (steps of 0.02 in ln V), and the shape and atoms relaxed, in the same magnetic order, the pressure changes by +3.75 and −3.46 GPa, which is a bulk modulus of 180 GPa. Each 1% of volume changes a by 0.37%, b by 0.26% and c by 0.37%, and the angles too.", "The r²SCAN+U gap changes by −39 meV when squeezed and by +34 meV when stretched, so dE/d ln V is 1.81 eV and dE/dP is −10.0 meV per GPa.", "The least direct gap changes by −39 meV when squeezed and by +30 meV when stretched. Those make no single slope. The squeezed side alone gives a dE/d ln V of 1.94 eV and the stretched side 1.51, and neither counts as a result.", "The integral of the spin density's size, which is 0.97 μB per atom, changes by −0.21% when squeezed and by +0.20% when stretched, so d ln m/d ln V is 0.10.", "The remaining notes are on the crystal's structure and ground state.", "Another structure of this formula, one from our own calculations in space group R3, lies 23 meV per atom below the crystal."]}, "run_times": {"this_property": ["r²SCAN+U relaxation in a fixed cell, 7 runs (20 atoms, 200 k-points, spin-polarised): from 55 s (1 step) to 2.9 min (4 steps) on 16 vCPUs, summing to 12 min.", "r²SCAN+U single point with band energies, 3 runs (20 atoms, 200 k-points, spin-polarised): from 43 s (bands at 96 k-points) to 76 s (bands at 102 k-points) on 16 vCPUs (Intel Xeon), summing to 3.2 min.", "Together these used 4.1 vCPU-hours."]}}